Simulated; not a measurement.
{"formula": "NbO(PO4)", "space_group": "Pnma", "property": "band gap under pressure", "method": {"name": "r²SCAN, from cells of slightly less and more volume with the shape and atoms relaxed, at 0 K", "program": "dft", "known_error": "In our tests of r²SCAN on nine mostly stiff crystals without moments, the gap's dE/d ln V was on average 1.0 eV from the measured one and its dE/dP 7 meV per GPa, though a soft crystal's error per GPa can be many times that."}, "notes": ["The remaining notes are on the crystal's structure and ground state.", "The gap in r²SCAN is typically 20 to 30% too narrow, by our tests."], "caution": "Some of these results are doubtful; see the notes after them.", "values": {"gap_slope_with_pressure_meV_per_GPa": null, "gap_slope_with_log_volume_eV": null, "least_direct_gap_slope_with_log_volume_eV": -3.67, "hydrostatic_bulk_modulus_GPa": 152}, "structure": {"cell": {"a": 11.337, "b": 5.373, "c": 6.725}, "sites": [["Nb", "4c", 0.0624, 0.25, 0.1679], ["P", "4c", 0.3461, 0.25, 0.9726], ["O", "4a", 0, 0, 0], ["O", "4c", 0.2148, 0.25, 0.0286], ["O", "4c", 0.4179, 0.25, 0.1659], ["O", "8d", 0.1273, 0.5158, 0.3537]], "relaxed_in": "r²SCAN", "starting_structure": "a measured one from the Crystallography Open Database"}, "ground_state": {"method": "r²SCAN", "program": "dft", "energy_above_hull_meV_per_atom": 0, "band_gap_eV": 2.78, "magnetic_order": "none"}, "notes_on_the_results": {"notes": ["With 2% less and more volume (steps of 0.02 in ln V), and the shape and atoms relaxed, the pressure changes by +3.05 and −3.03 GPa, which is a bulk modulus of 152 GPa. Each 1% of volume changes a by 0.26%, b by 0.36% and c by 0.38%.", "The r²SCAN gap changes by +74 meV when squeezed and by −83 meV when stretched. Those make no single slope. The squeezed side alone gives a dE/d ln V of −3.71 eV and the stretched side −4.13, and neither counts as a result.", "The least direct gap changes by +69 meV when squeezed and by −77 meV when stretched, so its dE/d ln V is −3.67 eV and its dE/dP is 24.2 meV per GPa."]}, "run_times": {"this_property": ["r²SCAN relaxation in a fixed cell, 6 runs (28 atoms, 108 k-points): from 19 s (4 steps) to 30 s (6 steps) on 16 vCPUs (AMD EPYC), summing to 2.5 min.", "r²SCAN single point with band energies, 3 runs (28 atoms, 24 k-points): from 8 s to 9 s (both of those: bands at 28 k-points) on 16 vCPUs (AMD EPYC), summing to 25 s.", "Together these used 47 vCPU-minutes."]}}